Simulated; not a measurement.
{"material": "amorphous Ge₄₇Se₄₀Te₁₃", "family": "selector and phase-change alloys", "design": {"base": "Ge", "second": "Te", "second_percent": 13, "third": "Se", "third_percent": 40, "fourth": null, "fourth_percent": 0}, "nominal_atomic_percent": {"Ge": 47.0, "Se": 40.0, "Te": 13.0}, "method": "One cell of this glass, which learned potentials quenched from the melt and DFT then relaxed. One cell's values scatter about the glass's. The melts were cooled under a load, which was chosen to bring six trial glasses near their measured densities. So fast a quench leaves more disorder than a real glass has, and the composition may really crystallise or unmix. VASP then calculated the cells in r²SCAN+rVV10 at one k-point, without spin. A cell counts as relaxed if no force is over 0.15 eV/Å. A learned potential proposes how the ions follow a strain or a field, and directions in which it slides are pinned. That can leave one cell's modulus a fifth too high. The moduli are Voigt's averages, an upper bound. Neighbours are counted within 0.4 Å of the sum of their covalent radii but not across four-membered rings, and their means are over the atoms. The mean bond length averages each kind of bond's median. The formation energy is from the elements' crystals and molecules, whose runs had their own cutoff and k-meshes, with no correction. The electrons' responses are plain r²SCAN's. The spectrum is of independent electrons on a finer mesh, with the empty bands raised by HSE06's shift. Tauc's line is fitted where α is 100,000 to 400,000 per cm. The index is at 1550 nm, from that spectrum alone. The index leaves out the defects' absorption, below the Tauc gap or under 0.25 eV in r²SCAN. A nearly gapless cell's index can be a fifth from the others'.", "check_against_measurements": {"summary": "Against measurements on chalcogenide films and glasses, this method's mean error, and its root-mean-square error in a change, were: density 3% low and 4% (32 cases, and 1 with no value); Young's modulus 14% low and 20% (32 cases); index 7% high and 11% (18 cases); dielectric constant κ 4% high and 24% (8 cases, and 2 with no value); Tauc gap 22% low and 29% (27 cases). Over amorphous materials of all sorts, they were 1% high and 2% for 50 bond lengths, and 1% high and 13% for 53 coordination numbers. Between like materials the Tauc gap did no better than predicting no change. There were too few cases to judge dielectric constant κ. No formation energy or thermal conductivity was compared.", "properties": {"density": {"bar": "met", "least_change_taken_as_resolved": "10%"}, "Young's modulus": {"bar": "missed, with an error in a change of 20%, against a bar of 13% and 44% for predicting no change", "least_change_taken_as_resolved": "22%"}, "refractive index": {"bar": "missed, with an error in a change of 11%, against a bar of 3.5% and 22% for predicting no change", "least_change_taken_as_resolved": "13%"}, "mean bond length": {"bar": "missed, with an error in a change of 2.7% among films, against a bar of 2% and 22% for predicting no change", "least_change_taken_as_resolved": "4%"}, "mean coordination number": {"bar": "missed, with an error in a change of 13% (15% among films), against a bar of 10% and 69% for predicting no change", "least_change_taken_as_resolved": "17%"}}, "failed": {"Tauc gap, between like materials": "an error in a change of 29%, against a bar of 9% and 24% for predicting no change"}}, "atoms_in_the_cell": {"Ge": 47, "Se": 40, "Te": 13}, "density_g_per_cm3": 5.04, "youngs_modulus_gpa": 31.251, "mean_coordination": 2.94, "mean_bond_length_angstrom": 2.543, "formation_energy_ev_per_atom": -0.092, "static_dielectric_constant": 24.599, "refractive_index": 3.927, "tauc_gap_ev": 0.75, "bulk_modulus_gpa": 24.491, "shear_modulus_gpa": 12.138, "electronic_dielectric_constant": 13.012, "hse06_gap_between_levels_at_gamma_ev": 0.745, "failures": [], "structure_from_the_learned_potential": {"cubic_cell_side_angstrom": 13.939, "positions_angstrom": {"Ge": [[1.689, 4.262, 11.556], [4.836, 5.374, 12.77], [1.892, 7.515, 2.842], [1.875, 3.393, 7.685], [3.354, 1.416, 11.153], [12.548, 5.747, 10.783], [11.461, 0.91, 7.537], [8.796, 5.849, 8.799], [1.691, 13.69, 5.99], [7.269, 6.076, 2.596], [10.601, 9.209, 11.605], [11.139, 1.007, 0.8], [3.836, 9.56, 10.487], [4.122, 0.549, 6.151], [2.33, 4.015, 3.781], [11.102, 7.441, 5.227], [9.481, 11.52, 11.462], [1.712, 6.542, 12.828], [7.158, 0.294, 8.954], [5.605, 5.959, 10.117], [0.252, 9.108, 9.546], [4.436, 5.262, 4.4], [5.665, 5.949, 6.52], [11.979, 12.644, 0.124], [9.039, 10.838, 1.04], [10.475, 2.595, 4.499], [8.212, 2.599, 0.432], [11.939, 9.342, 2.716], [5.023, 11.851, 0.993], [4.634, 9.537, 7.877], [4.823, 8.929, 0.71], [0.579, 0.972, 2.485], [5.598, 11.824, 12.288], [2.296, 13.431, 9.692], [0.877, 11.035, 2.687], [8.401, 6.244, 12.668], [2.872, 10.088, 5.805], [9.969, 5.66, 6.586], [7.619, 13.464, 6.546], [13.822, 12.418, 10.405], [7.283, 9.276, 7.417], [5.766, 1.806, 0.093], [10.779, 13.313, 10.386], [9.866, 10.72, 5.702], [1.08, 8.44, 5.018], [4.01, 3.576, 0.583], [13.367, 5.203, 5.624]], "Se": [[12.748, 9.311, 5.358], [1.42, 5.326, 1.987], [4.126, 7.076, 7.954], [13.673, 3.684, 10.327], [8.744, 12.621, 13.453], [2.841, 1.855, 2.815], [0.966, 1.065, 7.945], [0.546, 3.194, 5.126], [6.121, 6.774, 0.424], [13.153, 6.554, 12.911], [5.833, 0.058, 1.71], [13.756, 13.745, 4.448], [2.109, 7.76, 10.615], [4.022, 2.862, 6.569], [6.854, 10.34, 1.953], [7.307, 7.447, 5.736], [3.482, 3.576, 10.017], [10.086, 8.923, 0.119], [5.612, 0.82, 11.822], [9.689, 1.196, 9.347], [12.634, 0.282, 11.589], [2.157, 2.337, 13.087], [4.191, 7.556, 3.609], [11.872, 4.311, 7.25], [5.871, 4.015, 2.965], [5.581, 9.155, 12.145], [8.711, 4.237, 5.125], [7.555, 7.602, 9.843], [6.95, 4.307, 11.932], [9.659, 9.366, 7.786], [1.206, 6.544, 6.472], [9.971, 1.977, 12.864], [3.178, 11.624, 11.585], [9.868, 0.279, 5.727], [9.666, 8.708, 3.853], [1.304, 11.558, 6.985], [7.363, 11.188, 5.595], [6.173, 0.579, 4.938], [12.2, 5.943, 3.71], [12.53, 7.387, 9.094]], "Te": [[9.081, 1.193, 2.524], [10.908, 11.851, 2.685], [6.773, 4.19, 8.248], [7.316, 11.675, 9.95], [13.191, 10.204, 11.863], [0.802, 12.956, 0.73], [9.252, 4.927, 1.084], [4.576, 12.941, 8.21], [12.908, 2.79, 1.576], [10.113, 4.703, 10.792], [3.372, 11.592, 3.594], [1.593, 9.091, 0.822], [12.03, 12.179, 8.363]]}}, "structure_relaxed_by_dft": {"cubic_cell_side_angstrom": 13.945, "positions_angstrom": {"Ge": [[1.562, 4.24, 11.714], [4.838, 5.606, 13.058], [1.858, 7.487, 2.754], [1.741, 3.504, 7.86], [3.395, 1.512, 11.175], [12.421, 5.64, 10.757], [11.498, 0.799, 7.44], [8.71, 5.799, 8.707], [1.647, 13.728, 6.087], [7.602, 6.002, 2.782], [10.391, 9.035, 11.631], [11.296, 0.989, 0.7], [3.91, 9.419, 10.61], [4.066, 0.666, 6.254], [2.362, 3.939, 3.721], [11.1, 7.46, 5.128], [9.436, 11.423, 11.409], [1.435, 6.537, 12.946], [7.175, 0.353, 8.987], [5.552, 5.866, 10.174], [0.195, 9.031, 9.672], [4.445, 5.22, 4.348], [5.592, 5.953, 6.473], [12.102, 12.612, 13.902], [9.016, 10.958, 1.022], [10.582, 2.546, 4.48], [8.356, 2.631, 0.33], [11.815, 9.275, 2.564], [5.043, 12.092, 0.985], [4.59, 9.499, 7.907], [5.065, 8.965, 0.762], [0.564, 0.918, 2.616], [5.642, 11.805, 12.304], [2.315, 13.527, 9.787], [0.947, 11.03, 2.667], [8.412, 6.329, 12.649], [2.973, 10.09, 5.721], [10.005, 5.709, 6.56], [7.572, 13.498, 6.572], [13.927, 12.061, 10.329], [7.19, 9.207, 7.465], [5.836, 1.96, 0.104], [10.848, 13.124, 10.282], [9.778, 10.761, 5.674], [1.077, 8.49, 4.904], [4.151, 3.725, 0.806], [13.376, 5.206, 5.533]], "Se": [[12.71, 9.34, 5.18], [1.434, 5.265, 1.927], [4.022, 7.066, 7.876], [13.569, 3.552, 10.466], [8.799, 12.686, 13.364], [2.826, 1.71, 2.923], [0.941, 1.1, 8.085], [0.573, 3.194, 5.128], [6.386, 6.863, 0.622], [12.891, 6.423, 12.934], [5.961, 0.211, 1.741], [13.696, 13.667, 4.55], [2.02, 7.64, 10.718], [3.895, 2.973, 6.727], [6.835, 10.531, 2.0], [7.22, 7.466, 5.694], [3.334, 3.743, 10.065], [9.819, 8.904, 0.14], [5.641, 0.919, 11.873], [9.755, 1.068, 9.317], [12.738, 0.056, 11.481], [2.232, 2.35, 13.146], [4.148, 7.501, 3.569], [11.881, 4.317, 7.185], [6.007, 4.036, 2.936], [5.81, 9.205, 12.261], [8.851, 4.285, 4.986], [7.532, 7.601, 9.715], [6.82, 4.471, 11.978], [9.585, 9.398, 7.765], [1.136, 6.614, 6.407], [10.162, 2.017, 12.783], [3.244, 11.572, 11.619], [9.812, 0.238, 5.677], [9.594, 8.705, 3.789], [1.387, 11.532, 7.011], [7.281, 11.237, 5.617], [6.118, 0.769, 5.066], [12.223, 5.958, 3.608], [12.546, 7.267, 9.062]], "Te": [[9.211, 1.177, 2.423], [10.975, 11.87, 2.61], [6.731, 4.132, 8.09], [7.243, 11.692, 9.928], [12.941, 10.028, 11.933], [0.814, 12.992, 0.744], [9.427, 4.951, 0.974], [4.531, 13.019, 8.284], [12.991, 2.766, 1.591], [10.005, 4.613, 10.678], [3.407, 11.724, 3.584], [1.605, 9.125, 0.761], [12.093, 12.041, 8.233]]}}, "run_times": ["melt and quench on a learned NEP in LAMMPS, and an anneal on PET-MAD-S 1.6, 6 runs (100 atoms): 1,014 to 1,205 s each on 4 vCPUs (AMD EPYC).", "r²SCAN+rVV10 relaxation in VASP, 6 runs (100 atoms): 437 to 1,253 s each on 16 vCPUs (AMD EPYC, Intel Xeon).", "r²SCAN response to a field in VASP, 4 runs (100 atoms): 1,937 to 5,992 s each on 16 vCPUs (AMD EPYC, Intel Xeon).", "r²SCAN+rVV10 force constants in VASP, 4 runs (100 atoms): 386 to 781 s each on 16 vCPUs (AMD EPYC, Intel Xeon).", "r²SCAN+rVV10 elastic constants in VASP, 6 runs (100 atoms): 625 to 1,091 s each on 16 vCPUs (AMD EPYC, Intel Xeon).", "HSE06 levels in VASP, 4 runs (100 atoms): 124 to 209 s each on 16 vCPUs (AMD EPYC, Intel Xeon).", "r²SCAN optical spectrum in VASP, 4 runs (100 atoms): 389 to 542 s each on 16 vCPUs (AMD EPYC, Intel Xeon)."]}